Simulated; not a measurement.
{"formula": "Y3ZnGe2", "space_group": "Pnma", "property": "relaxed structure and formation energy", "method": {"name": "r²SCAN", "program": "dft", "known_error": "On alloys and other crystals with few anions or none in our tests, it missed measured formation enthalpies by 0.05 eV per atom and volumes by 1.5% on average. Its competing phases and elements may have used any of our builds. Put on one zero, their energies agreed within 0.13 meV per atom in nine of ten, but about one magnetic run in fifty ended in another state."}, "notes": ["A learned potential took the relaxation's first steps, and DFT finished it. No distortion of lower symmetry was looked for, except any that an order of spins or orbitals brings, so the crystal may be unstable against one.", "In our tests the cohesive energies of 22 transition metals missed by 0.4 eV per atom on average, and a compound carries its elements' errors in proportion.", "The states at the Fermi level are averaged over about 0.1 eV.", "A label such as Y1 counts that element's sites, in the structure's order.", "The formation energy is relative to hcp Y (ferromagnetic in r²SCAN, unlike the real metal; the moments lower that metal by about 40 meV per Y atom), hcp Zn and diamond Ge.", "Our list of phases has no other structure of this formula, so none was compared."], "structure": {"cell": {"a": 11.486, "b": 4.188, "c": 11.568}, "sites": [["Y", "4c", 0.0569, 0.25, 0.1203], ["Y", "4c", 0.2014, 0.25, 0.8033], ["Y", "4c", 0.3738, 0.25, 0.0637], ["Zn", "4c", 0.1389, 0.25, 0.3591], ["Ge", "4c", 0.3106, 0.25, 0.4988], ["Ge", "4c", 0.478, 0.25, 0.82]], "relaxed_in": "r²SCAN", "before_relaxation": {"source": "a calculated one from the Alexandria database", "space_group": "Pnma", "cell": {"a": 11.487, "b": 4.225, "c": 11.589}, "sites": [["Y", "4c", 0.0563, 0.25, 0.1229], ["Y", "4c", 0.2042, 0.25, 0.8029], ["Y", "4c", 0.372, 0.25, 0.0643], ["Zn", "4c", 0.1372, 0.25, 0.3631], ["Ge", "4c", 0.3149, 0.25, 0.4997], ["Ge", "4c", 0.4814, 0.25, 0.8191]]}}, "values": {"formation_energy_eV_per_atom": -0.828, "energy_above_hull_meV_per_atom": 51, "cohesive_energy_eV_per_atom": 4.43, "band_gap_eV": 0.0, "states_at_fermi_level_per_eV_per_atom": 0.4, "unenhanced_sommerfeld_coefficient_mJ_per_K2_per_mol_of_atoms": 0.94, "density_g_per_cm3": 5.7, "volume_Å3_per_atom": 23.19, "magnetic_order": "antiferromagnetic", "kind_of_order_is_decided_in_this_method": true, "net_moment_μB_per_formula_unit": 0.0, "dimensions_of_bonding": 3, "is_polar": false, "nearest_neighbours_Å": {"Zn–Ge": 2.53, "Y–Zn": 2.86, "Y–Ge": 2.94}, "neighbours": {"Y1": "1 Zn at 2.92 Å, 5 Ge (2 at 2.95, 2 at 3.14 and 1 at 3.15 Å) and 5 Y (1 at 3.70, 2 at 3.72 and 2 at 3.74 Å)", "Y2": "2 Zn at 2.86 Å, 4 Ge (1 at 2.94, 2 at 3.09 and 1 at 3.18 Å) and 5 Y (2 at 3.58, 1 at 3.60 and 2 at 3.74 Å) [1 more Ge at 3.74 Å]", "Y3": "5 Ge (2 at 3.01, 1 at 3.06 and 2 at 3.07 Å), 3 Zn (2 at 3.16 and 1 at 3.17 Å) and 4 Y (2 at 3.58, 1 at 3.60 and 1 at 3.70 Å)", "Zn": "3 Ge (2 at 2.53 and 1 at 2.55 Å) and 6 Y at 2.86 to 3.17 Å", "Ge1": "1 Zn at 2.55 Å and 7 Y at 2.95 to 3.15 Å [1 more Y at 3.74 Å]", "Ge2": "2 Zn at 2.53 Å (112° apart) and 7 Y at 2.94 to 3.18 Å"}, "lowest_mixture_of_other_formulas": [{"formula": "Y4Ge3", "space_group": "I-43d", "share_of_atoms": 0.742, "formation_energy_eV_per_atom": -1.013, "structure_is_by_analogy": true}, {"formula": "YZn2", "space_group": "Imma", "share_of_atoms": 0.136, "formation_energy_eV_per_atom": -0.453, "structure_is_by_analogy": true}, {"formula": "Y2Zn5Ge", "space_group": "Cmcm", "share_of_atoms": 0.121, "formation_energy_eV_per_atom": -0.537, "structure_is_from": "Alexandria"}], "energy_above_that_mixture_meV_per_atom": 51}, "notes_on_the_results": {"notes": ["The hull is built from a list of measured and predicted phases of these elements, in the same method. Most of those were relaxed by a learned potential and then loosely by DFT, which in a few left the potential's cell as it was. Unlike the crystal, the competing phases and elements weren't searched for opposed orders of spins that no one atom holds, which could lower some of them.", "Each spin is spread over several atoms or lies between them. The spin density's absolute value adds up to 1.02 μB per formula unit, and the moments within atomic spheres, without their signs, to 0.37. The state that counts as parallel spins has a net moment of 0.50 μB per formula unit. DFT often gives a metal weak moments that the real one lacks, so this one's may not be real."]}, "run_times": {"relaxation_and_ground_state": ["The learned potential PET-MAD, first guess at the structure, which DFT may not use (24 atoms): 12 s on 4 vCPUs (AMD EPYC).", "r²SCAN single point (24 atoms, 20 k-points, spin-polarised): 2.0 min on 4 vCPUs (Intel Xeon).", "r²SCAN single point, 12 runs: from 12 s (24 atoms, 81 k-points, light settings) to 3.5 min (48 atoms, 36 k-points, spin-polarised, light settings) on 16 vCPUs (Intel Xeon), summing to 18 min.", "r²SCAN relaxation, 2 runs (24 atoms, 84 k-points, 5 steps): 37 s and 3.7 min (spin-polarised) on 16 vCPUs (Intel Xeon).", "r²SCAN single point, 23 runs (spin-polarised): from 26 s (24 atoms, 48 k-points, light settings) to 6.4 min (48 atoms, 96 k-points) on 16 vCPUs (Intel Xeon), summing to 54 min.", "r²SCAN relaxation (24 atoms, 144 k-points, spin-polarised, 5 steps): 4.7 min on 16 vCPUs (Intel Xeon).", "r²SCAN single point with band energies (24 atoms, 144 k-points, bands at 128 k-points, spin-polarised): 2.6 min on 16 vCPUs (Intel Xeon).", "Together these used 22 vCPU-hours."]}}